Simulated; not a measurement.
{"subject": "A step of wet etching: the Si–Si bond of SiF–Si under the dimer of a nine-atom cage cut from Si(100) and capped with H, attacked in water by water, with 3 further water molecules", "context": "The cluster is a free molecule that stands for one site of silicon, with no lattice to hold it. The etchant is met in rinses and every aqueous bath. Clusters and etchants are crossed systematically, so this needn't be a workable etch, and one step's rate isn't a film's etch rate.", "cluster_smiles": "F[Si:1]12[SiH2][SiH]3[SiH2][SiH]1[SiH2][SiH]([SiH2]3)[SiH2:2]2", "etchant_smiles": "[OH2:3]", "numbered_atoms": "1 is the centre, 2 leaves it, and 3 or an atom like it attacks. Protons on N, O, S and halogens are free to move, so the names are of the starting forms.", "total_charge": 0, "method": {"search": "A learned potential (OrbMol-v2), with a correction for the solvent that we fitted to DFT, searched at random for the complexes, intermediates and saddles, with protons passing directly or by way of the other molecules. It kept only paths on which the named etchant breaks the named bond, though a water may bind the centre too, and which leave the cluster's other bonds whole. So an attack by another of the molecules, on another bond or on a capping group may be faster. Most of that search ran on a quicker network that we taught to copy the potential, which then refined the lowest. All structures are closed shells, so no path by way of radicals, or of the solid's own electrons and holes, was searched.", "structures_and_vibrations": "B3LYP-D4 in PySCF, in a C-PCM continuum of water with SMD's radii (but at least 2 Å for metals), then converged the lowest candidates, followed each saddle downhill to both its ends by relaxations in short steps, and gave the vibrations, by differences of its forces. Its basis is def2-SVP on H to F, and def2-TZVP on heavier atoms without the main groups' f functions, with diffuse functions on N, chalcogens and halogens. Every structure, vibration and energy here is from DFT or beyond. ", "energies": "Final energies are single points by PySCF, in the def2-TZVPD basis with density fitting, in SMD's continuum of water at 25 °C, with SMD18's radii for Br and I and at least 2 Å for each metal. Elements past Kr have def2's scalar-relativistic core potentials, and there is no other relativity, no spin–orbit coupling and no counterpoise correction. The second continuum is C-PCM, with 1.2 times the van der Waals radii (1.32 Å for H, and at least 2.4 Å for metals) and no surface tensions. The values in a vacuum are on the same structures. There most ions with two or more negative charges don't bind their last electrons, which only the basis holds in. CCSD(T) is a composite estimate of its basis limit in a vacuum, with ωB97M-V's solvation energy added: Hartree–Fock in quadruple zeta, MP2's correlation extrapolated from triple and quadruple zeta (both by PySCF), and Psi4's DLPNO-CCSD(T) less its local MP2 in triple zeta, with its normal cut-offs, but for a tight one on pairs and looser ones on triples. The bases are jun-cc-pV(n+d)Z for H, B to F and Al to Cl, cc-pwCVnZ for the d block, and aug-cc-pwCVnZ less its highest diffuse shell for the heavier p block, with core potentials from Cu on. The d block's outer cores and the heavier p block's d shells are correlated, and other cores are frozen. On 14 small reactions of ours, the local approximation was 0.014 eV (0.6% of their mean size) from canonical CCSD(T) on average, and at most 0.04 eV (3%), and bound every complex a little too weakly.", "charges_and_bond_orders": "Charges, Wiberg's bond orders (both in intrinsic atomic orbitals) and frontier levels are ωB97M-V's in SMD. Atoms are numbered by their lines in that point's own structure, and angles are in degrees.", "free_energies": "A free energy adds to each method's energy the zero-point and thermal terms of a rigid rotor and harmonic oscillator, with Grimme's free-rotor entropy for soft modes, at 1 mol/L. Each state is the lowest arrangement that was found for it, with no symmetry number or entropy of conformers, so values are for one bond. Changes of conformer and of hydrogen bonds, the moves of protons away from an intermediate's centre or within the reactants' and products' complexes, and a metal's uptake of water are all taken to be fast.", "barriers_and_rates": "The barrier is the largest rise in free energy along the path, from the separate reactants, their complex, or any intermediate that is reached before that rise's top. B3LYP-D4, with estimated thermal terms, judges which minima off the path are so reached. But where such a minimum seemed deep enough to raise the barrier, and its way in lay within about 30 kJ/mol of that top, ωB97M-V at 25 °C settles it for all methods. Every method's barrier is along the path that is lowest by ωB97M-V, which needn't be its own lowest. Rates are Eyring's, with no tunnelling or recrossing. The continuum is that of pure water at 25 °C at every temperature, which is a rough stand-in for a hot or concentrated bath, and its own entropy is counted in the energy. Bringing molecules together costs a gas's entropy here, so a barrier from the separate reactants probably grows too fast with temperature, by roughly 15 kJ/mol in 100 K, and these rates give no reliable activation energy."}, "known_errors": "These calculations missed their check against measurements, in every method. On 31 measured rates of molecules in water, ωB97M-V's barriers are 13 kJ/mol (17%) off on average, which is over a hundredfold in rate. It orders 49 of 53 clearly different pairs of molecules' rates rightly, but its differences are about as far off as the measured ones are large. Against 19 etch rates of Si, Ge and their compounds, each taken as one site's barrier, it's 27 kJ/mol (30%) off, and orders only 16 of 21 clear pairs rightly, so it doesn't predict selectivities. Its 22 activation energies are 30 kJ/mol (51%) too low on average. No molecule tested an oxidation, fluoride's attack on Si, or any bond of Si or Ge but Si–O, and nothing tested HfO₂, ZrO₂, a low-k film or any III–V compound but AlN. For Si–Si and Si–H bonds, ωB97M-V's barriers are 4 kJ/mol (5%) off on average against five etch rates of silicon, in baths with no oxidant. In our own tests, three new searches in place of the one, with an earlier and less thorough way of following them up, moved 102 barriers by 4 kJ/mol (6%) on average, 13 of them by over 10, and by at most 26. Converging and vibrating the structures again in a triple-zeta basis on every atom moved 21 smaller cases' barriers by 1.2 kJ/mol (1.4%) on average, and by at most 4. The forces leave out the grid's response. Adding it, on a finer grid, moved 34 structures' free energies by 0.3 kJ/mol on average (0.4% of a typical barrier), and by at most 3.", "separate_reactants": {"about": "The zero of every level is the cluster alone at 1 mol/L, and the etchant together with its waters at 13.8 mol/L, which is pure water's 55.3 shared among such clusters, each in the continuum.", "cluster": {"centre": "Si2", "centre's_charge": 0.6, "centre's_neighbours": [{"atoms": "Si2–Si10", "group": "SiH₂(Si), which leaves", "length_ang": 2.354, "bond_order": 0.96, "charge": 0.2}, {"atoms": "Si2–F1", "group": "F", "length_ang": 1.648, "bond_order": 0.6, "charge": -0.58, "hydrogen_bonds_accepted": 0, "angle_from_the_leaving_atom": 113}, {"atoms": "Si2–Si3", "group": "SiH₂(Si)", "length_ang": 2.354, "bond_order": 0.96, "charge": 0.2, "angle_from_the_leaving_atom": 107}, {"atoms": "Si2–Si8", "group": "SiH(Si)(Si)", "length_ang": 2.38, "bond_order": 0.94, "charge": 0.01, "angle_from_the_leaving_atom": 106}], "highest_filled_eV": -8.915, "lowest_empty_eV": -0.143}, "etchant_with_its_waters": {"molecules": "4 H₂O", "highest_filled_eV": -11.552}}, "mechanism": "direct: no adduct of the new group was found to lie on the path", "lowest_path_found": [{"point": "the reactants' complex", "molecules": "Si₉H₁₃F + 4 H₂O", "free_energy_at_25_C_kJ_per_mol": {"ωB97M-V": 24.0, "PBE0-D3(BJ)": 22.6, "r²SCAN-D4": 23.6, "LC-ωPBE-D3(BJ)": 24.1, "ωB97M-V in C-PCM": 31.4}, "energy_without_thermal_terms_by_ωB97M-V_kJ_per_mol": -23.0, "centre": "Si2", "centre's_charge": 0.57, "centre's_neighbours": [{"atoms": "Si2–Si10", "group": "SiH₂(Si), which leaves", "length_ang": 2.353, "bond_order": 0.96, "charge": 0.22}, {"atoms": "Si2–F1", "group": "F", "length_ang": 1.656, "bond_order": 0.59, "charge": -0.57, "hydrogen_bonds_accepted": 1, "angle_from_the_leaving_atom": 112}, {"atoms": "Si2–Si3", "group": "SiH₂(Si)", "length_ang": 2.351, "bond_order": 0.96, "charge": 0.21, "angle_from_the_leaving_atom": 108}, {"atoms": "Si2–Si6", "group": "SiH(Si)(Si)", "length_ang": 2.378, "bond_order": 0.94, "charge": 0.01, "angle_from_the_leaving_atom": 106}]}, {"point": "saddle 1", "what": "Between the two ends of its descents, Si2–O11 forms, Si2–Si10 breaks, H29 moves from O11 to O13 and H32 moves from O13 to O12.", "unstable_mode_per_cm": "150i", "that_mode_mostly_changes": ["O12–H32", "O13–H32"], "free_energy_at_25_C_kJ_per_mol": {"ωB97M-V": 93.4, "PBE0-D3(BJ)": 96.0, "r²SCAN-D4": 88.1, "LC-ωPBE-D3(BJ)": 108.8, "ωB97M-V in C-PCM": 107.0}, "energy_without_thermal_terms_by_ωB97M-V_kJ_per_mol": 54.1, "centre": "Si2", "centre's_charge": 1.07, "centre's_neighbours": [{"atoms": "Si2–Si10", "group": "SiH₂(Si), which leaves", "length_ang": 3.576, "bond_order": 0.11, "charge": -0.32}, {"atoms": "Si2–F1", "group": "F", "length_ang": 1.635, "bond_order": 0.6, "charge": -0.58, "hydrogen_bonds_accepted": 0, "angle_from_the_leaving_atom": 72}, {"atoms": "Si2–Si3", "group": "SiH₂(Si)", "length_ang": 2.358, "bond_order": 0.94, "charge": 0.18, "angle_from_the_leaving_atom": 74}, {"atoms": "Si2–Si6", "group": "SiH(Si)(Si)", "length_ang": 2.357, "bond_order": 0.93, "charge": -0.03, "angle_from_the_leaving_atom": 89}, {"atoms": "Si2–O11", "group": "OH", "length_ang": 1.699, "bond_order": 0.69, "charge": -0.85, "hydrogen_bonds_accepted": 1, "angle_from_the_leaving_atom": 166}], "other_changing_bonds": [{"atoms": "O12–H32", "length_ang": 1.284, "bond_order": 0.35}, {"atoms": "O13–H32", "length_ang": 1.144, "bond_order": 0.48}], "other_imaginary_modes_counted_as_real_per_cm": ["19i"]}, {"point": "intermediate 1", "what": "an intermediate with the bond broken and a new group on the centre", "molecules": "Si₉H₁₄OF⁻ + H₃O⁺ + 2 H₂O", "free_energy_at_25_C_kJ_per_mol": {"ωB97M-V": 73.3, "PBE0-D3(BJ)": 71.4, "r²SCAN-D4": 66.5, "LC-ωPBE-D3(BJ)": 86.8, "ωB97M-V in C-PCM": 87.3}, "energy_without_thermal_terms_by_ωB97M-V_kJ_per_mol": 31.5, "centre": "Si2", "centre's_charge": 1.15, "centre's_neighbours": [{"atoms": "Si2–Si10", "group": "SiH₂(Si), which leaves", "length_ang": 3.953, "bond_order": 0, "charge": -0.29}, {"atoms": "Si2–F1", "group": "F", "length_ang": 1.637, "bond_order": 0.62, "charge": -0.58, "hydrogen_bonds_accepted": 0, "angle_from_the_leaving_atom": 153}, {"atoms": "Si2–Si3", "group": "SiH₂(Si)", "length_ang": 2.372, "bond_order": 0.92, "charge": 0.16, "angle_from_the_leaving_atom": 79}, {"atoms": "Si2–Si6", "group": "SiH(Si)(Si)", "length_ang": 2.36, "bond_order": 0.92, "charge": -0.06, "angle_from_the_leaving_atom": 93}, {"atoms": "Si2–O12", "group": "OH", "length_ang": 1.661, "bond_order": 0.73, "charge": -0.87, "hydrogen_bonds_accepted": 1, "angle_from_the_leaving_atom": 51}]}, {"point": "saddle 2", "what": "Between the two ends of its descents, H30 moves from O12 to Si10 and H34 moves from O11 to O12.", "unstable_mode_per_cm": "910i", "that_mode_mostly_changes": ["O12–H30", "Si10–H30"], "free_energy_at_25_C_kJ_per_mol": {"ωB97M-V": 74.4, "PBE0-D3(BJ)": 68.1, "r²SCAN-D4": 58.0, "LC-ωPBE-D3(BJ)": 82.5, "ωB97M-V in C-PCM": 87.1}, "energy_without_thermal_terms_by_ωB97M-V_kJ_per_mol": 43.2, "centre": "Si2", "centre's_charge": 1.16, "centre's_neighbours": [{"atoms": "Si2–Si10", "group": "SiH₂(Si), which leaves", "length_ang": 3.909, "bond_order": 0, "charge": -0.14}, {"atoms": "Si2–F1", "group": "F", "length_ang": 1.641, "bond_order": 0.61, "charge": -0.59, "hydrogen_bonds_accepted": 0, "angle_from_the_leaving_atom": 152}, {"atoms": "Si2–Si3", "group": "SiH₂(Si)", "length_ang": 2.376, "bond_order": 0.92, "charge": 0.15, "angle_from_the_leaving_atom": 80}, {"atoms": "Si2–Si6", "group": "SiH(Si)(Si)", "length_ang": 2.365, "bond_order": 0.9, "charge": -0.07, "angle_from_the_leaving_atom": 94}, {"atoms": "Si2–O12", "group": "OH", "length_ang": 1.64, "bond_order": 0.79, "charge": -0.92, "hydrogen_bonds_accepted": 1, "angle_from_the_leaving_atom": 48}], "other_changing_bonds": [{"atoms": "Si10–H30", "length_ang": 1.903, "bond_order": 0.45}, {"atoms": "O11–H34", "length_ang": 1.038, "bond_order": 0.62}, {"atoms": "O12–H30", "length_ang": 1.177, "bond_order": 0.45}, {"atoms": "O12–H34", "length_ang": 1.496, "bond_order": 0.2}], "other_imaginary_modes_counted_as_real_per_cm": ["27i"]}, {"point": "the products' complex", "molecules": "Si₉H₁₅OF + 3 H₂O", "free_energy_at_25_C_kJ_per_mol": {"ωB97M-V": -72.8, "PBE0-D3(BJ)": -54.3, "r²SCAN-D4": -68.2, "LC-ωPBE-D3(BJ)": -63.3, "ωB97M-V in C-PCM": -70.6}, "energy_without_thermal_terms_by_ωB97M-V_kJ_per_mol": -115.5, "centre": "Si2", "centre's_charge": 1.15, "centre's_neighbours": [{"atoms": "Si2–Si10", "group": "SiH₃(Si), which leaves", "length_ang": 4.323, "bond_order": 0, "charge": 0.41}, {"atoms": "Si2–F1", "group": "F", "length_ang": 1.642, "bond_order": 0.6, "charge": -0.59, "hydrogen_bonds_accepted": 0}, {"atoms": "Si2–Si3", "group": "SiH₂(Si)", "length_ang": 2.366, "bond_order": 0.93, "charge": 0.16}, {"atoms": "Si2–Si6", "group": "SiH(Si)(Si)", "length_ang": 2.36, "bond_order": 0.91, "charge": -0.04}, {"atoms": "Si2–O11", "group": "OH", "length_ang": 1.634, "bond_order": 0.81, "charge": -0.88, "hydrogen_bonds_accepted": 1}]}], "barrier": {"at_25_C_kJ_per_mol": {"ωB97M-V": 93.4, "PBE0-D3(BJ)": 96.0, "r²SCAN-D4": 88.1, "LC-ωPBE-D3(BJ)": 108.8, "ωB97M-V in C-PCM": 107.0}, "range_over_the_methods_kJ_per_mol": 20.7, "that_range_as_percent_of_ωB97M-V's_barrier": 22, "by_ωB97M-V_it_runs": "from the separate reactants to saddle 1", "its_parts_by_ωB97M-V_kJ_per_mol": {"energy_in_a_vacuum": 128.0, "the_continuum": -73.8, "zero_point_energy": -5.9, "thermal_enthalpy": -0.3, "minus_T_times_entropy": 45.4}}, "rates": [{"celsius": 25, "barrier_by_ωB97M-V_kJ_per_mol": 93.4, "log10_of_the_rate_per_second_in_pure_water": {"ωB97M-V": -3.6, "PBE0-D3(BJ)": -4.0, "r²SCAN-D4": -2.6, "LC-ωPBE-D3(BJ)": -6.3, "ωB97M-V in C-PCM": -6.0}}, {"celsius": 80, "barrier_by_ωB97M-V_kJ_per_mol": 102.8, "log10_of_the_rate_per_second_in_pure_water": {"ωB97M-V": -2.3, "PBE0-D3(BJ)": -2.7, "r²SCAN-D4": -1.6, "LC-ωPBE-D3(BJ)": -4.6, "ωB97M-V in C-PCM": -4.4}}, {"celsius": 160, "barrier_by_ωB97M-V_kJ_per_mol": 116.7, "log10_of_the_rate_per_second_in_pure_water": {"ωB97M-V": -1.1, "PBE0-D3(BJ)": -1.4, "r²SCAN-D4": -0.5, "LC-ωPBE-D3(BJ)": -3.0, "ωB97M-V in C-PCM": -2.8}}], "another_path": {"mechanism": "associative: the centre takes a new group, and the bond breaks afterwards", "points": ["the reactants' complex", {"point": "held point 1", "what": "No clearly lower saddle was found for this part, in which Si2–O14 forms, while H30 moves from O14 to O12 and H33 moves from O12 to O13. So B3LYP-D4 held that bond at a series of lengths, and relaxed each structure from its neighbour, starting from an arrangement that the learned potential had searched for. This is that scan's highest point.", "scan's_lengths_ang": [1.81, 1.94, 2.1, 2.18, 2.26, 2.3, 2.46], "scan's_B3LYP-D4_energies_above_a_minimum_with_the_bond_whole_kJ_per_mol": [22.6, 25.8, 35.1, 39.3, -12.1, -13.9, -21.7], "free_energy_at_25_C_kJ_per_mol": {"ωB97M-V": 102.7, "PBE0-D3(BJ)": 95.0, "r²SCAN-D4": 84.3, "LC-ωPBE-D3(BJ)": 102.6, "ωB97M-V in C-PCM": 112.3}, "energy_without_thermal_terms_by_ωB97M-V_kJ_per_mol": 55.6, "centre": "Si2", "centre's_charge": 0.72, "centre's_neighbours": [{"atoms": "Si2–Si10", "group": "SiH₂(Si), which leaves", "length_ang": 2.429, "bond_order": 0.84, "charge": 0.1}, {"atoms": "Si2–F1", "group": "F", "length_ang": 1.667, "bond_order": 0.56, "charge": -0.6, "hydrogen_bonds_accepted": 0, "angle_from_the_leaving_atom": 94}, {"atoms": "Si2–Si3", "group": "SiH₂(Si)", "length_ang": 2.356, "bond_order": 0.94, "charge": 0.18, "angle_from_the_leaving_atom": 96}, {"atoms": "Si2–Si6", "group": "SiH(Si)(Si)", "length_ang": 2.371, "bond_order": 0.92, "charge": 0.01, "angle_from_the_leaving_atom": 99}, {"atoms": "Si2–O14", "group": "OH", "length_ang": 2.184, "bond_order": 0.28, "charge": -0.85, "hydrogen_bonds_accepted": 2, "angle_from_the_leaving_atom": 175}], "other_imaginary_modes_counted_as_real_per_cm": ["92i"]}, {"point": "intermediate 2", "what": "an adduct", "molecules": "Si₉H₁₄OF⁻ + H₃O⁺ + 2 H₂O", "free_energy_at_25_C_kJ_per_mol": {"ωB97M-V": 63.7, "PBE0-D3(BJ)": 60.4, "r²SCAN-D4": 53.6, "LC-ωPBE-D3(BJ)": 64.7, "ωB97M-V in C-PCM": 77.8}, "energy_without_thermal_terms_by_ωB97M-V_kJ_per_mol": 9.4, "centre": "Si2", "centre's_charge": 0.77, "centre's_neighbours": [{"atoms": "Si2–Si10", "group": "SiH₂(Si), which leaves", "length_ang": 2.363, "bond_order": 0.92, "charge": 0.18}, {"atoms": "Si2–F1", "group": "F", "length_ang": 1.882, "bond_order": 0.32, "charge": -0.65, "hydrogen_bonds_accepted": 1, "angle_from_the_leaving_atom": 89}, {"atoms": "Si2–Si3", "group": "SiH₂(Si)", "length_ang": 2.457, "bond_order": 0.8, "charge": 0.06, "angle_from_the_leaving_atom": 94}, {"atoms": "Si2–Si6", "group": "SiH(Si)(Si)", "length_ang": 2.389, "bond_order": 0.89, "charge": -0.03, "angle_from_the_leaving_atom": 108}, {"atoms": "Si2–O14", "group": "OH", "length_ang": 1.718, "bond_order": 0.67, "charge": -0.85, "hydrogen_bonds_accepted": 1, "angle_from_the_leaving_atom": 126}]}, {"point": "saddle 3", "what": "Between the two ends of its descents, Si2–Si10 breaks.", "unstable_mode_per_cm": "73i", "that_mode_mostly_changes": ["Si2–Si10"], "free_energy_at_25_C_kJ_per_mol": {"ωB97M-V": 80.7, "PBE0-D3(BJ)": 81.5, "r²SCAN-D4": 77.6, "LC-ωPBE-D3(BJ)": 96.6, "ωB97M-V in C-PCM": 94.8}, "energy_without_thermal_terms_by_ωB97M-V_kJ_per_mol": 36.9, "centre": "Si2", "centre's_charge": 1.07, "centre's_neighbours": [{"atoms": "Si2–Si10", "group": "SiH₂(Si), which leaves", "length_ang": 3.485, "bond_order": 0.14, "charge": -0.31}, {"atoms": "Si2–F1", "group": "F", "length_ang": 1.667, "bond_order": 0.56, "charge": -0.58, "hydrogen_bonds_accepted": 1, "angle_from_the_leaving_atom": 166}, {"atoms": "Si2–Si3", "group": "SiH₂(Si)", "length_ang": 2.359, "bond_order": 0.93, "charge": 0.19, "angle_from_the_leaving_atom": 78}, {"atoms": "Si2–Si6", "group": "SiH(Si)(Si)", "length_ang": 2.362, "bond_order": 0.92, "charge": -0.05, "angle_from_the_leaving_atom": 90}, {"atoms": "Si2–O11", "group": "OH", "length_ang": 1.68, "bond_order": 0.7, "charge": -0.85, "hydrogen_bonds_accepted": 1, "angle_from_the_leaving_atom": 70}], "other_imaginary_modes_counted_as_real_per_cm": ["8i"]}, "intermediate 1", "saddle 2", "the products' complex"], "barrier_at_25_C_kJ_per_mol": {"ωB97M-V": 102.7, "PBE0-D3(BJ)": 95.0, "r²SCAN-D4": 84.3, "LC-ωPBE-D3(BJ)": 102.6, "ωB97M-V in C-PCM": 112.3}}, "net_reaction": {"about": "That bond's reaction with the neutral reagent, between separate molecules in the continuum with no explicit water, each at 1 mol/L but for water, which is pure. Against eight measured equilibria, ωB97M-V's net reactions are 28 kJ/mol (109%) too favourable for the four in which HF replaces a borate's OH, and 6 (47%) off on average for the rest.", "smiles": "F[Si]12[SiH2][SiH]3[SiH2][SiH]([SiH2][SiH]1[SiH2]3)[SiH2]2 + O >> O[Si]1(F)[SiH2][SiH]2[SiH2][SiH]([SiH3])[SiH2][SiH]1[SiH2]2", "free_energy_at_25_C_kJ_per_mol": {"ωB97M-V": -74.4, "PBE0-D3(BJ)": -53.9, "r²SCAN-D4": -68.5, "LC-ωPBE-D3(BJ)": -62.4, "CCSD(T)": -64.4, "ωB97M-V in C-PCM": -77.4}, "energy_without_thermal_terms_by_ωB97M-V_kJ_per_mol": -98.8}, "other_saddles_or_held_points": {"about": "These are the structures' own B3LYP-D4 energies, with no thermal terms, above the reactants' complex. None is on the paths above.", "list": [{"between": ["intermediate 1", "an adduct"], "is_a_saddle": true, "energy_kJ_per_mol": 83.1, "changing_bonds_ang": ["Si–Si 3.40", "O–H 1.54", "O–H 1.02"]}]}, "starts_in_the_search": 9071, "series": ["A bond under the dimer of a nine-atom cage cut from Si(100) and capped with H, in which what changes is the centre's groups", "Si–Si bonds of a centre with F in cages cut from silicon, in which what changes is the site", "SiF–Si under the dimer of a nine-atom cage cut from Si(100) and capped with H with each etchant"], "run_times": ["search by a learned potential (OrbMol-v2) plus a model of solvation (35 atoms): 1,385 s on 32 vCPUs (Intel Xeon).", "convergence of saddles, with the descents to their ends, by B3LYP-D4 in C-PCM water, in PySCF, 8 runs (35 atoms): 952 to 12,433 s each on 16 vCPUs (AMD EPYC, Intel Xeon).", "relaxation of the lowest candidates by B3LYP-D4 in C-PCM water, in PySCF, 7 runs (23 to 35 atoms): 75 to 1,348 s each on 16 vCPUs (AMD EPYC, Intel Xeon).", "vibrations by B3LYP-D4 in C-PCM water, in PySCF, 18 runs (23 to 35 atoms): 450 to 1,978 s each on 32 vCPUs (AMD EPYC, Intel Xeon).", "def2-TZVPD single points in PySCF, in four functionals in SMD water, and in ωB97M-V also in C-PCM and a vacuum, 9 runs (26 to 35 atoms): 496 to 1,899 s each on 8 vCPUs (AMD EPYC, Intel Xeon).", "search by a learned potential (OrbMol-v2) plus a model of solvation, 5 runs (12 to 35 atoms): 33 to 1,185 s each on 16 vCPUs (AMD EPYC).", "relaxed scan of a bond by B3LYP-D4 in C-PCM water, in PySCF (35 atoms): 2,933 s on 16 vCPUs (Intel Xeon).", "relaxation of the lowest candidates by B3LYP-D4 in C-PCM water, in PySCF, 2 runs (3 to 12 atoms): 17 to 133 s each on 4 vCPUs (AMD EPYC).", "vibrations by B3LYP-D4 in C-PCM water, in PySCF, 2 runs (3 to 12 atoms): 7 to 235 s each on 4 vCPUs (AMD EPYC, Intel Xeon).", "search by a learned potential (OrbMol-v2) plus a model of solvation (3 atoms): 10 s on 4 vCPUs (AMD EPYC).", "def2-TZVPD single points in PySCF, in four functionals in SMD water, and in ωB97M-V also in C-PCM and a vacuum, 3 runs (3 to 23 atoms): 18 to 655 s each on 4 vCPUs (AMD EPYC, Intel Xeon)."]}